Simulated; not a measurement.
{"formula": "CdCr2(P2O7)2", "space_group": "P-1", "property": "band gap", "method": {"name": "HSE06, without phonons or spin–orbit coupling", "program": "dft", "known_error": "In our tests on 44 magnetic insulators of 3d metals, HSE06 missed the measured gap, mostly an edge of absorption, by 0.7 eV on average, and was usually too wide."}, "notes": ["The least direct gap is taken within one spin.", "Excitations within a partly filled d shell can absorb light far below this gap.", "Coordinates of k are in the reciprocal axes of the conventional cell.", "The remaining notes are on the crystal's structure and ground state.", "r²SCAN+U can choose the wrong magnetic order, or give one to a crystal that really has none."], "caution": "The crystal's structure or ground state is in some doubt; see the notes after the results.", "structure": {"cell": {"a": 4.758, "b": 6.928, "c": 7.724, "alpha": 90.28, "beta": 91.39, "gamma": 107.28}, "sites": [["Cd", "1a", 0, 0, 0], ["Cr", "1b", 0, 0, 0.5], ["Cr", "1e", 0.5, 0.5, 0], ["P", "2i", 0.046, 0.6247, 0.755], ["P", "2i", 0.3854, 0.7796, 0.2915], ["O", "2i", 0.1056, 0.8026, 0.6391], ["O", "2i", 0.1031, 0.3316, 0.0781], ["O", "2i", 0.1827, 0.9167, 0.2825], ["O", "2i", 0.1869, 0.558, 0.3402], ["O", "2i", 0.3208, 0.5663, 0.7925], ["O", "2i", 0.3839, 0.1776, 0.5676], ["O", "2i", 0.5009, 0.7671, 0.1077]], "relaxed_in": "r²SCAN+U (U = 1 eV on Cr)", "starting_structure": "a guess, made by putting other elements into another crystal's structure, and relaxing or resizing it with learned potentials"}, "values": {"band_gap_eV": 4.28, "gap_type": "indirect", "valence_top_at": "zone-boundary point k = (0.5, −0.5, 0)", "conduction_bottom_at": "Γ", "least_direct_gap_eV": 4.48, "least_direct_gap_at": "Γ", "sizes_of_the_largest_moments_within_atomic_spheres_μB": {"Cr": 2.42}}, "ground_state": {"method": "r²SCAN+U", "program": "dft", "energy_above_hull_meV_per_atom": 0, "band_gap_eV": 2.83, "magnetic_order": "ferromagnetic", "kind_of_order_is_decided_in_this_method": false}, "notes_on_the_results": {"notes": ["Both edges belong to the majority spin.", "The remaining notes are on the crystal's structure and ground state.", "The magnetic order is undecided, since the lowest states are too close to rank with confidence.", "The gap depends on the order: in r²SCAN+U and on the same k-points, another state, with opposed spins and no net moment, has a gap that is 0.17 eV wider."]}, "run_times": {"this_property": ["HSE06 single point with band energies (21 atoms, 36 k-points, bands at 6 k-points, spin-polarised): 80 s on 16 vCPUs (Intel Xeon)."]}}